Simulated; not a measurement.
{"formula": "Mo0.5Co1.5B", "space_group": "I4/mcm", "property": "random alloy", "of": {"alloy": "(Mo1-xCox)2B", "x": 0.75}, "method": {"name": "r²SCAN on a special quasirandom cell of 48 atoms, at 0 K and without the entropy of mixing", "program": "The DFT code, and icet 4.0 for the arrangement", "known_error": "We have no test on such alloys, and in our tests on eight alloys of two metals, the mixing energy missed the measured or fitted one by 17 meV per atom on average, and by 48 in Cu–Au."}, "notes": ["In our tests on metals, r²SCAN made strong magnets' moments 14% too large on average, and gave moments to many that have no magnetic order, which can also shift a mixing energy.", "r²SCAN puts the magnetic metals Cr, Fe and Co too low in energy beside many of their compounds, so one that has been made can seem unstable, most of all where that element is among its competing phases. In our tests, the formation energies of CoSb, Co₂P, Zr₂Co, HfCo₂, FeGe, FeSi and Cr₃Si lay about 0.1 to 0.2 eV per atom above measured ones, but those of Pt's alloys with Cr or Fe (CrPt₃, FePt, FePt₃ and Fe₃Pt) lay about as far below."], "caution": "Some of these results are doubtful; see the notes after them.", "values": {"mixing_energy_meV_per_atom": 97.9, "interaction_parameter_eV_per_shared_site": 0.783, "formation_energy_eV_per_atom": -0.12, "net_spin_moment_μB_per_atom": 0.65, "mean_sizes_of_spin_moments_in_atomic_spheres_μB": {"Co": 1.32, "Mo": 0.12}, "density_g_per_cm3": 8.49, "volume_Å3_per_atom": 9.59, "volume_above_vegards_law_percent": 2.0}, "structure": {"cell": {"a": 5.126, "c": 4.38}, "sites": [[{"Mo": 0.25, "Co": 0.75}, "8h", 0.1681, 0.6681, 0], ["B", "4a", 0, 0, 0.25]], "relaxed_in": "r²SCAN", "starting_structure": "one between the relaxed Mo2B and Co2B, both begun in the structure of Mo2B, which is a measured one from the Crystallography Open Database"}, "ground_state": {"method": "r²SCAN", "program": "dft", "energy_above_hull_meV_per_atom": 167}, "notes_on_the_results": {"notes": ["Those differ slightly, which adds to the error of any difference between the runs, and can by itself fail a check.", "By a learned potential, Mo2B would distort in this structure and gain 7 meV per atom. Its energy and volume leave that out, while the alloy's cell was free to distort, so the mixing energy may be too low, and the departure from Vegard's law may be the distortion's.", "Among measured and predicted phases the hull is of Mo2CoB2 (Immm), CoB (Pnma) and Co, and lies 69 meV per atom below the end members in this structure, from which the mixing energy is taken.", "The mixing energy takes the end members on the cell's own k-points, and would be 98.0 meV per atom with them on their usual meshes. In our tests on small cells of metals, the k-points left errors of up to 4 meV per atom in the mixing energy.", "The cell's spins were started in the ferromagnetic order that was found for Co2B. No other start was tried, so a lower state may exist, and a real alloy's spins may be disordered. The mixing energy is taken from each end member's own lowest state, which for Mo2B has no moments.", "The structure is the supercell's average, in Mo2B's symmetry, and the atoms lie up to 0.35 Å from its sites. A learned potential took the relaxation's first steps, and DFT finished it.", "The formation energy is relative to ferromagnetic fcc Co (lower in r²SCAN than its usual form), bcc Mo and α-rhombohedral B."]}, "run_times": {"this_property": ["r²SCAN single point, 11 runs: from 4 s (6 atoms, 8×8×8 k-mesh, light settings) to 12 s (12 atoms, 256 k-points, spin-polarised, light settings) on 4 vCPUs (AMD EPYC), summing to 82 s.", "r²SCAN relaxation (6 atoms, 8×8×8 k-mesh, 5 steps): 7 s on 4 vCPUs (AMD EPYC).", "r²SCAN relaxation (6 atoms, 11×11×11 k-mesh, 4 steps): 6 s on 16 vCPUs (AMD EPYC).", "r²SCAN single point with band energies (6 atoms, 9×9×9 k-mesh, bands at 248 k-points): 8 s on 4 vCPUs (AMD EPYC).", "The learned potential PET-OMat, first guess at the structure, which DFT may not use (6 atoms): 9 s on 4 vCPUs (AMD EPYC).", "r²SCAN single point, 14 runs: from 4 s (6 atoms, 576 k-points, spin-polarised, light settings) to 31 s (24 atoms, 144 k-points, spin-polarised, light settings) on 4 vCPUs, summing to 3.2 min.", "r²SCAN single point, 2 runs (spin-polarised): 22 s (12 atoms, 864 k-points) and 6.9 min (48 atoms, 6×6×6 k-mesh) on 16 vCPUs (Intel Xeon).", "r²SCAN relaxation (6 atoms, 9×9×9 k-mesh, spin-polarised, 7 steps): 22 s on 4 vCPUs (Intel Xeon).", "r²SCAN relaxation, 6 runs (spin-polarised): from 7 s (12 atoms, 360 k-points, 7 steps) to 6.4 min (48 atoms, 5×5×5 k-mesh, 7 steps) on 16 vCPUs, summing to 7.9 min.", "r²SCAN single point (6 atoms, 576 k-points, spin-polarised, light settings): 2.3 min on 4 vCPUs (Intel Xeon).", "r²SCAN single point with band energies (6 atoms, 12×12×12 k-mesh, bands at 349 k-points, spin-polarised): 8 s on 16 vCPUs (Intel Xeon).", "The learned potential PET-OMat, relaxations of the shaken end members, with the choice of their supercell (48 atoms): 29 s on 4 vCPUs (AMD EPYC).", "icet and the learned potential PET-OMat, search for a special quasirandom structure, and its relaxation to start DFT from (48 atoms): 31 s on 4 vCPUs (AMD EPYC).", "Together these used 4.7 vCPU-hours.", "Its runs, timed or not, include those on its pure end members."]}}